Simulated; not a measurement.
{"formula": "CuInF6", "space_group": "R-3", "property": "electronic permittivity and Born charges", "method": {"name": "HSE06 perturbation theory, with the ions held, on the structure from r²SCAN, in its magnetic order", "program": "dft", "known_error": "In our tests of HSE06 on 15 magnetic insulators, beside four in which it gave no value or didn't finish, the electronic permittivity was typically 6% from the measured one, and no crystal's mean error was much over 10%, except in two compounds of Eu, whose values were 20 and 51% too high."}, "notes": ["The indices and the reflectance, at normal incidence, hold well below the gap and above the vibrations, and the polarisability is by Clausius and Mossotti's relation. A single permittivity is a mean over directions, and the single index and the reflectance follow from the mean electronic permittivity. The principal indices are listed lowest first, and the birefringence is their spread.", "Tensors have x along a and y in the plane of a and b, and a Born tensor is that of the atom at its site's listed position, with a row for each direction of the field.", "The structure's stability wasn't tested in HSE06.", "The remaining notes are on the crystal's structure and ground state.", "r²SCAN can choose the wrong magnetic order, or give one to a crystal that really has none."], "caution": "The crystal's structure or ground state is in some doubt; see the notes after the results.", "structure": {"cell": {"a": 5.01, "c": 13.77}, "sites": [["Cu", "3a", 0, 0, 0], ["In", "3b", 0, 0, 0.5], ["F", "18f", 0.0216, 0.3663, 0.7462]], "relaxed_in": "r²SCAN", "starting_structure": "a calculated one, made by putting other elements into a structure from the Materials Project or the Crystallography Open Database and relaxing it with the learned potential PET-OMat"}, "values": {"electronic_permittivity": 2.83, "refractive_index": 1.68, "principal_refractive_indices": [1.669, 1.669, 1.711], "birefringence": 0.042, "reflectance_below_the_gap": 0.065, "electronic_polarisability_Å3_per_formula_unit": 9.04, "electronic_permittivity_tensor": [[2.79, 0, 0], [0, 2.79, 0], [0, 0, 2.93]], "born_charges_e": [{"site": "Cu", "mean": 2.85, "tensor": [[2.79, 0.31, 0], [-0.31, 2.79, 0], [0, 0, 2.97]]}, {"site": "In", "mean": 3.79, "tensor": [[3.65, -0.66, 0], [0.66, 3.65, 0], [0, 0, 4.07]]}, {"site": "F", "mean": -1.11, "tensor": [[-1.21, -0.34, 0.58], [-0.45, -0.93, 0.46], [0.62, 0.4, -1.17]]}]}, "ground_state": {"method": "r²SCAN", "program": "dft", "energy_above_hull_meV_per_atom": 9, "magnetic_order": "antiferromagnetic"}, "notes_on_the_results": {"notes": ["The remaining notes are on the crystal's structure and ground state.", "Without a U, the gap in r²SCAN of a compound with moments on an open d shell can be several times too narrow."]}, "run_times": {"this_property": ["HSE06 single point (16 atoms, 25 k-points, spin-polarised): 19 s on 16 vCPUs (Intel Xeon).", "HSE06 DFPT permittivity and Born charges with their ground state (16 atoms, 25 k-points, further k-points of its own for the field's response, spin-polarised): 98 s on 16 vCPUs (AMD EPYC).", "Together these used 31 vCPU-minutes."]}}